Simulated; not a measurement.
{"formula": "La2Ru3RhGe4", "space_group": "P-4m2", "property": "phonon-limited electrical resistivity", "method": {"name": "Harmonic phonons and their coupling to the electrons by linear response in r²SCAN, without spin–orbit coupling, and then the Boltzmann equation, whose result our own script scales to the converged plasma energy", "program": "dft", "known_error": "In our tests it gave 0.35 to 1.6 times the measured resistivities of 37 compounds, and typically 0.85 times."}, "notes": ["The mesh of phonons stands for a supercell 12 Å wide. The electrons' smearing of 0.4 eV, with which the phonons were calculated, can hide a weak charge-density wave. For the sums over the Fermi surface, the phonons and their coupling were interpolated onto a much denser mesh.", "The resistivity that is given without an axis is the inverse of the conductivity's mean over directions, the mean free path is a mean too, and the plasma energy a root mean square.", "In our tests on 20 superconductors, λ in r²SCAN was typically 1.5 times the value inferred from experiment."], "caution": "Some of these results are doubtful; see the notes after them.", "structure": {"cell": {"a": 4.278, "c": 10.272}, "sites": [["La", "2g", 0, 0.5, 0.2453], ["Ru", "1a", 0, 0, 0], ["Ru", "1b", 0.5, 0.5, 0], ["Ru", "1c", 0.5, 0.5, 0.5], ["Rh", "1d", 0, 0, 0.5], ["Ge", "2g", 0, 0.5, 0.6167], ["Ge", "2g", 0, 0.5, 0.887]], "relaxed_in": "r²SCAN", "starting_structure": "a guess, made by putting other elements into another crystal's structure, and relaxing or resizing it with learned potentials"}, "values": {"resistivity_300K_microohm_cm": 25, "resistivity_by_axis_300K_microohm_cm": {"a": 38, "c": 15}, "resistivity_rise_300K_percent_per_K": 0.36, "resistivity_77K_microohm_cm": 4.2, "resistivity_of_8nm_wire_along_best_of_three_axes_300K_microohm_cm": 27, "current_weighted_mean_free_path_300K_nm": 8.2, "drude_lifetime_300K_fs": 15, "electronic_thermal_conductivity_by_wiedemann_franz_300K_W_per_m_K": 29, "plasma_energy_eV": 3.7, "plasma_energy_by_axis_eV": {"a": 3.0, "c": 4.7}, "root_mean_square_fermi_speed_1e6_m_per_s": 0.49, "states_of_both_spins_at_fermi_level_per_eV_per_atom": 0.4, "electron_phonon_coupling_lambda": 0.28, "transport_electron_phonon_coupling": 0.29, "phonon_energy_below_which_half_of_the_transport_coupling_lies_meV": 13, "phonon_energy_below_which_half_of_the_resistivity_at_77K_lies_meV": 12}, "ground_state": {"method": "r²SCAN", "program": "dft", "energy_above_hull_meV_per_atom": 0, "magnetic_order": "none"}, "notes_on_the_results": {"notes": ["In μΩ cm, the resistivity is 1207 times the transport coupling, λ_tr, over the square of the plasma energy in eV, times 0.96 for how fully 300 K excites the phonons, and times 1.00 for the rest: the current favours the states that scatter least, and the bands change within kT of the Fermi level. The rise with temperature and the value at 77 K are by Ziman's formula, which at 77 K lay 10 to 80% above the full Boltzmann equation in our tests.", "The wire is a square one along c, the best of three directions at right angles, whose walls scatter every electron diffusely. Wires in other directions may differ: in our two tests on cubic metals, they gave up to 7% more in NiAl, and about twice as much in ReO₃.", "The mean free path isn't scaled to the converged plasma energy, and its convergence with the mesh for the Fermi surface wasn't checked. With an eighth of the points on the mesh for the Fermi surface, the resistivity comes out within 1%, and the wire's differs by 1%. The full mesh's density of states is within 3% of the converged one. The phonons' own mesh wasn't refined. At q = (0, 0, 0.5), q = (0.5, 0, 0.5) and q = (0.5, 0.5, 0.5) in the reciprocal axes of the cell that is given, where a distortion would double the primitive cell, the phonons are merely interpolated, so an instability there could be missed."]}, "run_times": {"this_property": ["r²SCAN single point, 2 runs (10 atoms): 10 s (64 k-points) and 32 s (486 k-points) on 4 vCPUs (Intel Xeon).", "r²SCAN relaxation (10 atoms, 196 k-points, 2 steps): 27 s on 4 vCPUs (Intel Xeon).", "r²SCAN DFPT electron–phonon coupling with its ground state, Boltzmann resistivity and Eliashberg equations (10 atoms, 216 k-points, 8-point q-mesh, 4,096-point fine k- and q-mesh): 41 min on 60 vCPUs (Intel Xeon).", "Together these used 41 vCPU-hours."]}}